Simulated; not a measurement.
{"formula": "Zr3GeO8", "space_group": "I-42m", "property": "Seebeck coefficient against doping and temperature", "of": {"carriers": "electrons"}, "method": {"name": "Boltzmann equation at a constant relaxation time, on HSE06's bands with spin–orbit coupling, as our own script fitted them to its levels and r²SCAN's", "program": "The DFT code and BoltzTraP2 26.3.1", "known_error": "In our only tests with gaps over 1 eV in r²SCAN, on three oxides and TiCoSb, whose gaps reach 2.2 eV, it fell short of all 14 measured coefficients, typically by a third."}, "notes": ["BoltzTraP2 interpolated the bands from 139 k-points that symmetry leaves distinct, and misses further points near the edges by about 1 meV.", "Each mass is that of one parabolic band with as many electrons and the same conductivity or Seebeck coefficient.", "The values without an axis are for grains of all orientations side by side.", "While one sign of carrier conducts, the coefficient depends on how the relaxation time changes with energy, and not on its length. The second set of values has scattering in proportion to the density of states, which in doped crystals missed measurements by more, nearly always falling short, and sometimes had the wrong sign.", "Doping only moves the Fermi level in the static crystal's bands, which is crude at 10²¹ per cm³. Phonon drag and polarons are left out, and whether the crystal can be so doped or so heated isn't calculated.", "The remaining notes are on the crystal's structure and ground state.", "The gap in r²SCAN is typically 20 to 30% too narrow, by our tests."], "caution": "Some of these results are doubtful; see the notes after them.", "values": {"net_doping_per_cm3": [1e+18, 1e+19, 1e+20, 1e+21], "seebeck_coefficient_microvolt_per_K": {"300 K": [-633, -436, -249, -114], "600 K": [-757, -559, -363, -184], "900 K": [-812, -614, -416, -224]}, "seebeck_coefficient_with_scattering_by_density_of_states_microvolt_per_K": {"300 K": [-549, -352, -165, -28], "600 K": [-658, -460, -265, -93], "900 K": [-728, -529, -332, -147]}, "seebeck_coefficient_by_axis_microvolt_per_K": {"a": {"300 K": [-630, -433, -245, -109], "600 K": [-752, -554, -359, -181], "900 K": [-809, -611, -413, -222]}, "c": {"300 K": [-654, -457, -273, -137], "600 K": [-778, -580, -384, -197], "900 K": [-826, -627, -429, -235]}}, "conductivity_over_relaxation_time_1e18_per_ohm_m_s": {"300 K": [0.02, 0.2, 2.0, 17], "600 K": [0.015, 0.15, 1.5, 14], "900 K": [0.012, 0.12, 1.1, 11]}, "conductivity_over_relaxation_time_by_axis_1e18_per_ohm_m_s": {"a": {"300 K": [0.026, 0.26, 2.6, 21], "600 K": [0.019, 0.19, 1.9, 17], "900 K": [0.014, 0.14, 1.4, 13]}, "c": {"300 K": [0.0082, 0.082, 0.82, 8.8], "600 K": [0.0077, 0.077, 0.77, 7.4], "900 K": [0.0062, 0.062, 0.62, 5.8]}}, "fermi_level_above_the_conduction_band_bottom_eV": {"300 K": [-0.12, -0.06, 0.01, 0.1], "600 K": [-0.32, -0.2, -0.08, 0.06], "900 K": [-0.54, -0.37, -0.19, 0.0]}, "conductivity_mass_in_electron_masses": {"300 K": [1.4, 1.4, 1.4, 1.6], "600 K": [1.8, 1.8, 1.8, 2.1], "900 K": [2.4, 2.4, 2.5, 2.7]}, "seebeck_mass_in_electron_masses": {"300 K": [3.0, 3.0, 3.1, 4.2], "600 K": [3.8, 3.8, 3.9, 4.2], "900 K": [3.9, 3.9, 3.9, 3.9]}, "highest_power_factor_over_relaxation_time_1e10_W_per_m_K2_s": {"300 K": 22, "600 K": 46, "900 K": 53}, "doping_at_that_power_factor_per_cm3": {"300 K": 1e+21, "600 K": 1e+21, "900 K": 1e+21}, "seebeck_coefficient_at_that_power_factor_microvolt_per_K": {"300 K": -114, "600 K": -184, "900 K": -224}, "gap_of_these_bands_eV": 5.72}, "structure": {"cell": {"a": 5.015, "c": 10.493}, "sites": [["Zr", "2a", 0, 0, 0], ["Zr", "4d", 0, 0.5, 0.25], ["Ge", "2b", 0, 0, 0.5], ["O", "8i", 0.1961, 0.1961, 0.1598], ["O", "8i", 0.2132, 0.2132, 0.4113]], "relaxed_in": "r²SCAN", "starting_structure": "a measured one from the Crystallography Open Database"}, "ground_state": {"method": "r²SCAN", "program": "dft", "energy_above_hull_meV_per_atom": 2, "magnetic_order": "none"}, "notes_on_the_results": {"notes": ["The bands are r²SCAN's, corrected by a fit to HSE06's own levels at 60 k-points. Near the edges the fit misses a point that is left out of it by about 3 meV, on average.", "The bands have a gap of 5.72 eV, against a gap of 4.60 eV in r²SCAN with spin–orbit coupling.", "Within 0.3 eV of their bottom, the conduction bands have minima at the zone-boundary point k = (0.5, 0.5, 0) (2 valleys), at a point near k = (0.52, 0, 0) (4 valleys, with one spin, 0.07 eV higher), at the zone-boundary point k = (0.5, 0.5, 0.5) (2 valleys, with one spin, 0.09 eV higher) and at a point near k = (0.51, 0, 0.01) (4 valleys, with one spin, 0.10 eV higher). Here k is in the reciprocal axes of the conventional cell. Valleys with a barrier of under 15 meV between them count as one. Where the coupling parts the spins, a valley that is named for a point may lie beside it.", "The highest power factor is sought among the dopings of 10¹⁷ to 10²¹ per cm³ that give the coefficient the carriers' own sign, and leave the Fermi level within 0.5 eV of the gap. At 300, 600 and 900 K it is still rising at one of those limits."]}, "run_times": {"this_property": ["r²SCAN+SOC single point with band energies, 3 runs (12 atoms, 75 k-points): from 15 s (bands at 38 k-points) to 25 s (bands at 71 k-points) on 16 vCPUs (AMD EPYC), summing to 64 s.", "r²SCAN+SOC single point with band energies, 2 runs (12 atoms, 75 k-points): 18 s (bands at 4 k-points) and 27 s (bands at 8 k-points) on 4 vCPUs (AMD EPYC).", "Gaussian-process model of a hybrid's correction to the bands, 4 runs: 1 to 4 s each on 4 vCPUs (AMD EPYC), summing to 10 s.", "HSE06+SOC single point with band energies, 3 runs (12 atoms, 32 k-points, light settings): from 5.6 min (bands at 20 k-points) to 9.3 min (bands at 16 k-points) on 16 vCPUs, summing to 21 min.", "BoltzTraP2, band interpolation and Boltzmann transport (12 atoms, 24 bands, 139 irreducible k-points): 12 s on 4 vCPUs (AMD EPYC).", "BoltzTraP2, band interpolation and search for valleys (12 atoms, 24 bands, 139 irreducible k-points): 3 s on 4 vCPUs (AMD EPYC).", "Together these used 5.9 vCPU-hours."]}}